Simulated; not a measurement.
{"formula": "Rb2SrV4O12", "space_group": "P4/nbm", "property": "lattice thermal conductivity", "of": {"temperature_K": 300}, "method": {"name": "the phonons' Boltzmann equation by relaxation times, with three-phonon and isotope scattering, and wave-like tunnelling between branches, on forces from r²SCAN", "program": "The DFT code and phono3py 4.13, with our own scripts for the force constants", "known_error": "In our tests near 300 K, some in PBEsol, crystals that were too anharmonic for this method or had imaginary modes came out at 0.3 to 4 times the measured value."}, "notes": ["The crystal is taken as perfectly ordered, and any mixing of its elements on one kind of site, as in a solid solution, would usually lower the conductivity, and greatly if their masses differ widely.", "An element's sites are numbered in the order in which the structure lists them.", "The remaining notes are on the crystal's structure and ground state.", "In a chromate or an alkali metal's vanadate, the gap in r²SCAN can be too wide, as four were by 15 to 23% in our tests."], "caution": "Some of these results are doubtful; see the notes after them.", "values": {"conductivity_W_per_m_K": null}, "structure": {"origin_choice": 2, "cell": {"a": 11.063, "c": 5.488}, "sites": [["Rb", "4e", 0, 0, 0], ["Sr", "2a", 0.25, 0.25, 0], ["V", "8l", 0.5284, 0.25, 0.5], ["O", "8m", 0.1217, 0.8783, 0.4322], ["O", "16n", 0.0559, 0.2208, 0.261]], "relaxed_in": "r²SCAN", "starting_structure": "a calculated one from the Materials Project"}, "ground_state": {"method": "r²SCAN", "program": "dft", "energy_above_hull_meV_per_atom": 2, "magnetic_order": "none"}, "notes_on_the_results": {"notes": ["The conductivity isn't settled, since the fitted force constants give imaginary phonons, among them one of 12i cm⁻¹ at Γ, with 56% of its kinetic energy on O (43% on O1 and 13% on O2) and 36% on Rb, so the crystal may be unstable at 0 K in this method, though the error from the fit or the k-points can be as large in a soft mode.", "With the imaginary modes simply left out, phono3py gives 1.1 W/(m K) at 300 K, as a mean over directions, with principal values from 0.95 to 1.3. That is by relaxation times and tunnelling, and without four-phonon scattering. It may be far off, and counts as no value. In our test in DFT, five real crystals with modes of up to 110i cm⁻¹ came out at 0.3 to 1.9 times their measured conductivities.", "In its harmonic spectrum, by frozen waves, a mode at Γ or on the zone's boundary is too soft, beside the calculation's noise, to be sure of its frequency or that it's real."]}, "run_times": {"this_property": ["Drawing of randomly displaced supercells: 2 s on 4 vCPUs (Intel Xeon).", "r²SCAN single point, 27 runs: from 26 s (114 atoms, 1 k-point) to 6.4 min (190 atoms, 4 k-points) on 4 vCPUs, summing to 39 min.", "r²SCAN single point, 15 runs: from 9 s (152 atoms, 1 k-point) to 77 s (190 atoms, 1 k-point) on 16 vCPUs, summing to 6.1 min.", "r²SCAN DFPT permittivity and Born charges with their ground state (38 atoms, 12 k-points, further k-points of its own for the field's response): 79 s on 4 vCPUs (Intel Xeon 6975P-C).", "phono3py, harmonic phonons, after a fit of force constants to given forces (38 atoms, 81 q-points): 67 s on 16 vCPUs (Intel Xeon).", "phono3py, phonon Boltzmann transport by relaxation times with three-phonon scattering, after a fit of force constants to given forces (38 atoms, 81 q-points): 1.7 min on 16 vCPUs (Intel Xeon).", "Together these used 5.0 vCPU-hours."]}}